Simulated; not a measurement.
{"formula": "BiRhO3", "space_group": "C2/m", "property": "refractive index and optical absorption", "method": {"name": "r²SCAN by independent particles, moved to HSE06's gap, without excitons, local fields, phonons or spin–orbit coupling", "program": "dft"}, "notes": ["The onsets share the error of HSE06's gap. In our tests on 13 compounds of Ru, Rh or Os without moments, to which it gave under 2.3 eV, HSE06's gap was always wider than the measured one, by 0.35 eV on average.", "Coordinates of k are in the reciprocal axes of the conventional cell."], "caution": "Some of these results are doubtful; see the notes after them.", "values": {"refractive_index_at_long_wavelengths": 2.79, "electronic_permittivity": 7.78, "refractive_index_at_589_nm": 3.23, "refractive_index_at_589_nm_by_polarisation": {"at 45° from c": 2.64, "at 33° from a": 2.99, "along b": 3.91}, "birefringence_at_long_wavelengths": 0.581, "birefringence_at_589_nm": 1.268, "abbe_number": null, "onset_of_direct_absorption_at_1_per_μm_eV": 2.28, "onset_above_band_gap_eV": 0.69, "onset_of_direct_absorption_at_10_per_μm_eV": 2.37, "direct_absorption_at_589_nm_per_μm": 0, "efficiency_of_an_ideal_solar_cell_0.5_μm_thick_by_direct_absorption_percent": 10.8}, "structure": {"cell": {"a": 10.125, "b": 4.041, "c": 6.602, "beta": 102.3}, "sites": [["Bi", "4i", 0.1123, 0, 0.3421], ["Rh", "4i", 0.3644, 0, 0.0849], ["O", "4i", 0.1583, 0, 0.9792], ["O", "4i", 0.3221, 0, 0.3766], ["O", "4i", 0.4259, 0, 0.8163]], "relaxed_in": "r²SCAN", "starting_structure": "a calculated one from the Alexandria database"}, "ground_state": {"method": "r²SCAN", "program": "dft", "energy_above_hull_meV_per_atom": 42, "magnetic_order": "none"}, "notes_on_the_results": {"notes": ["The shift to HSE06's gap, of 1.32 eV, is probably set by d or f levels. It would then be false for the other transitions, and this spectrum far from the real one.", "Every transition is moved up by 1.32 eV, which makes the least direct gap 2.28 eV, as in HSE06. The band gap in HSE06 is 1.59 eV, and without phonons nothing is absorbed between the two.", "The transition across r²SCAN's least direct gap, at a point near k = (0.61, 0, −0.17), is weak: its Kane energy 2|p|²/m is 0.68 eV, as a mean over polarisations. The first transition at that point whose mean Kane energy is 1 eV or more lies 0.81 eV higher. But absorption is strong just above that gap, so the transition across the least direct gap doesn't describe the edge.", "Some polarisation reaches 1 per μm at 2.28 eV, and at 2.78 eV all of them do, a spread of 0.51 eV. The first polarisation lies along b and the last at 32° from a, 90° apart.", "Up to 9 eV, the mean ε₂, smoothed by 0.1 eV, has peaks of 5.1 at 2.6 eV, 6.8 at 4.5 eV and 10 at 6.4 eV.", "The mean index rises by 0.1537 from 656 to 486 nm, for an Abbe number of 14.5, which doesn't count, since the crystal absorbs at or near those wavelengths.", "Sunlight (AM1.5G) offers 25.8 mA/cm² above the band gap of 1.59 eV, of which a film 500 nm thick on a mirror, with no reflection at its front, absorbs 9.3 by direct transitions. With only the radiative loss of a perfect absorber with that gap, a film's efficiency would be 10.8%. With so indirect a gap a real film also absorbs with a phonon's help, as silicon does, and could be far more efficient. That is as uncertain as the absorption near the edge.", "The shift exceeds the gap that it corrects, so the strength of the absorption near the edge is uncertain. If p, d or f levels of Bi form a band edge, spin–orbit coupling mixes them, which can brighten a weak or forbidden transition, though not one that parity forbids, and can shrink the spread between polarisations.", "Spin–orbit coupling, which is left out, narrows the band gap by 0.05 eV, but hardly changes the least direct one.", "The remaining notes are on the crystal's structure and ground state.", "Another structure of this formula, one built by analogy with a form of CaRhO₃, in space group Cmcm, lies 42 meV per atom below the crystal.", "Another structure of this formula, one from the Materials Project in space group Pnma, lies 17 meV per atom below the crystal.", "In r²SCAN, a gap as narrow as this crystal's is often half the real one, or less."], "on_the_method": {"known_error": "In our test on pyrite, in which so large a shift was set by d levels, this method put the edge of absorption over 1 eV too high."}}, "run_times": {"this_property": ["HSE06 single point with band energies (10 atoms, 128 k-points, bands at 4 k-points): 36 s on 16 vCPUs (Intel Xeon).", "r²SCAN single point with independent-particle optics (10 atoms, 288 k-points, 144-point k-mesh for the optics, 90 bands, k·p interpolation between the k-points): 68 s on 4 vCPUs (Intel Xeon).", "r²SCAN single point with independent-particle optics (10 atoms, 288 k-points, 1 k-point for the optics, 24 empty bands): 36 s on 4 vCPUs (Intel Xeon).", "Together these used 17 vCPU-minutes."]}}